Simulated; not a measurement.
{"formula": "C3H5N9O4", "space_group": "P2_1/m", "property": "Bader charges", "method": {"name": "r²SCAN+rVV10, with Bader's analysis of the density", "program": "our DFT code", "known_error": "In our tests on over 100 crystals, our DFT code's and VASP's mean charges of an element differed by 0.01 e in the median, and by about 0.3 e at most, in perchlorates, where our DFT code's match a calculation with all the electrons."}, "notes": ["Sites are numbered by element in the order of the structure's list, and are given only where an element's atoms differ by 0.05 e or more.", "A Bader charge is not an oxidation state: in a salt it's usually smaller, and in an alloy it also counts how the atoms share the space.", "Our own script averages the atoms' charges, and gives any maximum of the density on a bond between two like atoms of a non-metal or metalloid to those atoms."], "caution": "The crystal's structure or ground state is in some doubt; see the notes after the results.", "values": {"mean_charges_e": {"C": 1.63, "H": 0.58, "O": -0.7, "N": -0.55}, "charges_of_unlike_sites_e": {"H1": 0.6, "H2": 0.52, "H3": 0.52, "H4": 0.62, "H5": 0.63, "O1": -0.55, "O2": -0.53, "O3": -1.24, "O4": -0.5, "N1": -0.94, "N2": -0.55, "N3": -0.7, "N4": 0.64, "N5": -0.68, "N6": -0.82, "N7": -1.3, "N8": -0.7, "N9": 0.08}, "mean_basin_volumes_Å3": {"C": 4.9, "H": 2.1, "O": 15.6, "N": 11.6}}, "structure": {"cell": {"a": 7.206, "b": 5.819, "c": 9.674, "beta": 108.26}, "sites": [["C", "2e", 0.1518, 0.25, 0.2389], ["C", "2e", 0.1755, 0.25, 0.4708], ["C", "2e", 0.7651, 0.25, 0.1557], ["H", "2e", 0.4906, 0.25, 0.5282], ["H", "2e", 0.4889, 0.25, 0.1592], ["H", "2e", 0.5181, 0.25, -0.0171], ["H", "2e", 0.7739, 0.25, 0.7215], ["H", "2e", 0.8508, 0.25, 0.5884], ["O", "2e", 0.1636, 0.25, 0.8187], ["O", "2e", 0.412, 0.25, 0.7361], ["O", "2e", 0.7315, 0.25, 0.6163], ["O", "2e", 0.7808, 0.25, 0.922], ["N", "2e", 0.0463, 0.25, 0.3338], ["N", "2e", 0.0665, 0.25, 0.0937], ["N", "2e", 0.1045, 0.25, 0.5829], ["N", "2e", 0.2335, 0.25, 0.716], ["N", "2e", 0.3406, 0.25, 0.3082], ["N", "2e", 0.3522, 0.25, 0.4505], ["N", "2e", 0.5746, 0.25, 0.0932], ["N", "2e", 0.8492, 0.25, 0.2964], ["N", "2e", 0.8783, 0.25, 0.0523]], "relaxed_in": "r²SCAN+rVV10", "starting_structure": "a measured one from the Crystallography Open Database"}, "ground_state": {"method": "r²SCAN+rVV10", "program": "our DFT code", "energy_above_hull_meV_per_atom": 487, "magnetic_order": "none"}, "notes_on_the_results": {"notes": ["The remaining notes are on the crystal's structure and ground state.", "Its volume ends 7% smaller than in the measured structure from which it began. The calculation leaves out thermal and zero-point expansion.", "In our tests on crystals of molecules, so narrow a gap in r²SCAN+rVV10 was typically 25 to 40% narrower than HSE06's, which may itself be too narrow."]}, "run_times": {"this_property": ["Our DFT code, r²SCAN+rVV10 single point with Bader charges (42 atoms, 96 k-points): 17 s on 16 vCPUs (AMD EPYC)."]}}